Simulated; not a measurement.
{"formula": "TiMnIrAl", "space_group": "I-4m2", "property": "Bader charges", "method": {"name": "r²SCAN, with Bader's analysis of the density", "program": "our DFT code", "known_error": "In our tests on over 100 crystals, our DFT code's and VASP's mean charges of an element differed by 0.01 e in the median, and by about 0.3 e at most, in perchlorates, where our DFT code's match a calculation with all the electrons."}, "notes": ["A Bader charge is not an oxidation state: in a salt it's usually smaller, and in an alloy it also counts how the atoms share the space.", "Our own script averages the atoms' charges, and gives any maximum of the density on a bond between two like atoms of a non-metal or metalloid to those atoms.", "The values leave out spin–orbit coupling.", "The remaining notes are on the crystal's structure and ground state.", "r²SCAN can choose the wrong magnetic order, or give one to a crystal that really has none."], "caution": "The crystal's structure or ground state is in some doubt; see the notes after the results.", "structure": {"cell": {"a": 4.419, "c": 5.902}, "sites": [["Ti", "2a", 0, 0, 0], ["Mn", "2c", 0, 0.5, 0.25], ["Ir", "2d", 0, 0.5, 0.75], ["Al", "2b", 0, 0, 0.5]], "relaxed_in": "r²SCAN", "starting_structure": "a calculated one from the Open Quantum Materials Database"}, "values": {"mean_charges_e": {"Ti": 1.39, "Mn": 0.11, "Ir": -3.13, "Al": 1.64}, "mean_basin_volumes_Å3": {"Ti": 9.5, "Mn": 13.3, "Ir": 27.7, "Al": 7.1}}, "ground_state": {"method": "r²SCAN", "program": "our DFT code", "energy_above_hull_meV_per_atom": 0, "magnetic_order": "antiferromagnetic"}, "notes_on_the_results": {"notes": ["The remaining notes are on the crystal's structure and ground state.", "The crystal's relaxation began in space group F-43m with 4 atoms in the primitive cell, and didn't keep that symmetry.", "Calculated moments can open a gap as narrow as this crystal's in one that is really a metal, as r²SCAN's do in TaSe₂, though a real gap may also be wider."]}, "run_times": {"this_property": ["Our DFT code, r²SCAN single point with Bader charges (16 atoms, 1,024 k-points, spin-polarised): 61 s on 16 vCPUs (AMD EPYC)."]}}